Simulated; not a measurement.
{"formula": "BaTe2F10", "space_group": "C2/c", "property": "point defect", "of": {"defect": "La on Ba's site"}, "method": {"name": "HSE06 supercell at one k-point, with the atoms held where r²SCAN+rVV10 left them after a search in PBEsol, and corrected for its size", "program": "VASP 6.6.1, with our DFT code for the band gap and the permittivities, and pydefect 0.10.1 for the correction"}, "notes": ["Charges from +1 to −1 were calculated, in a supercell of 78 atoms whose images lie 10.0 Å apart. There, at one mean-value k-point, away from Γ, VASP relaxed twelve defect structures with PBEsol, and then, with r²SCAN+rVV10, the best at each charge that the defect held. A relaxation stops, often at its first step in the second functional, once it is predicted to gain under 4 meV more in the first or 8 meV in the second, and that gain is counted. One that runs out of steps may have up to 50 meV left. The size correction (after Kumagai and Oba) uses a static permittivity of 6.4 to 10.0 by axis.", "Where La has a partly filled d or f shell, its levels are less sure, since its structures and spins come from semilocal functionals, and a hybrid too can misplace such a shell.", "This La has its usual valence at a charge of +1, so at −1 the last electrons may be trapped on the host's atoms beside it. Only the nearest neighbours are listed, so longer bonds may be left out.", "The remaining notes are on the crystal's structure and ground state.", "The gap of a halide in r²SCAN+rVV10 is typically 25 to 35% too narrow, by our tests."], "caution": "Some of these results are doubtful; see the notes after them.", "structure": {"cell": {"a": 17.112, "b": 4.816, "c": 9.992, "beta": 111.54}, "sites": [["Ba", "4e", 0, 0.04, 0.25], ["Te", "8f", 0.1606, 0.452, 0.5642], ["F", "8f", 0.061, 0.2538, 0.555], ["F", "8f", 0.0737, 0.4389, 0.8695], ["F", "8f", 0.1094, 0.2747, 0.1522], ["F", "8f", 0.1676, 0.0968, 0.4625], ["F", "8f", 0.2024, 0.2612, 0.7485]], "relaxed_in": "r²SCAN+rVV10", "starting_structure": "a calculated one from the Materials Project"}, "values": {"host_band_gap_eV": 6.56, "stable_charges": [1, -1], "transition_levels": [{"charges": "+1/-1", "above_valence_band_eV": 4.52, "below_conduction_band_eV": 2.04}]}, "ground_state": {"method": "r²SCAN+rVV10", "program": "our DFT code", "energy_above_hull_meV_per_atom": 0, "magnetic_order": "none"}, "notes_on_the_results": {"notes": ["VASP then ran HSE06 on three of the defect's structures and on the perfect cell, with the atoms held. Those are the states that were stable in r²SCAN or might become so, with any other spin that lay lowest in PBEsol but that neither of the two could hold, and the hybrid hasn't tested any other charge. The valence-band top is the perfect cell's highest level, moved by r²SCAN's step from its k-point to the true top, and the gap of 6.6 eV is HSE06's by our DFT code. These values leave out spin–orbit coupling, which narrows the ground state's gap by 0.10 eV.", "As the Fermi level rises through the gap, the defect's charge goes from +1 to −1. (+1/−1) lies 4.52 eV above the valence-band top and 2.04 eV below the conduction-band bottom. It takes more than one electron at once (negative U), and there the charge 0 lies 0.14 eV higher.", "Counting from the valence-band top, the study from r²SCAN+rVV10's energies, in the same gap, has (+1/−1) at 4.41 eV.", "At a charge of +1, it has 12 F at 2.39 to 2.95 Å, where Ba had 12 F at 2.66 to 3.02 Å. At a charge of −1, it has 9 F at 2.15 to 2.99 Å, where Ba had 12 F at 2.66 to 3.02 Å (of which 3 F are now 3.15 to 3.32 Å away), and lies 0.3 Å off the site, and one F atom has moved 1.2 Å off its site.", "At a charge of −1, HSE06 leaves a force of 0.8 eV/Å, net of any in the perfect cell, on an atom, so that state might gain up to some tenths of an eV by relaxing.", "HSE06 often makes so wide a gap too narrow, by a few tenths of an eV or, in the widest, by over 2 eV, so levels may lie further from one edge or both than is given, and one just inside the true gap may be missed."], "on_the_method": {"known_error": "Twenty donors' levels were 0.13 eV from measured ones on average, but the eight deeper than 0.1 eV were 0.3 off and the worst 1.2."}}, "run_times": {"this_property": ["Our DFT code, r²SCAN single point (26 atoms, 30 k-points): 13 s on 4 vCPUs (AMD EPYC).", "Our DFT code, r²SCAN single point (26 atoms, 108 k-points): 18 s on 16 vCPUs (AMD EPYC).", "Our DFT code, r²SCAN single point with band energies, 3 runs (26 atoms, 30 k-points): from 12 s (bands at 33 k-points) to 14 s (bands at 67 k-points) on 16 vCPUs (AMD EPYC), summing to 39 s.", "Our DFT code, HSE06 single point with band energies (26 atoms, 16 k-points, bands at 4 k-points): 2.2 min on 16 vCPUs (AMD EPYC).", "Our DFT code, r²SCAN single point with band energies (26 atoms, 60 k-points, bands at 4 k-points): 23 s on 4 vCPUs (Intel Xeon 6975P-C).", "Our DFT code, r²SCAN DFPT Γ-point phonons, permittivity and Born charges with their ground state (26 atoms, 30 k-points, further k-points of its own for the field's response): 77 s on 16 vCPUs (AMD EPYC).", "pydefect, finite-size charge corrections, 13 runs: 2 to 3 s each on 4 vCPUs, summing to 27 s.", "Its runs, timed or not, include those on the perfect crystal, and the semilocal search for the defect's structures."]}}